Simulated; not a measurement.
{"formula": "Li2CaUF8", "space_group": "I-4", "property": "magnetic ground state among collinear orders", "method": {"name": "r²SCAN+U (U = 1 eV on uranium)", "program": "dft", "known_error": "On oxides and halides of Ce and uranium we have tested it on only two measured magnets, which are too few to give its error."}, "notes": ["The moments are spins alone, and a site's is that within a sphere whose radius is about 0.4 of its atom's shortest bond.", "The values with spin–orbit coupling rest on a further run, with no atom moved and the spins started along c. All the others leave it out. A small change in an actinide's spin doesn't show that the coupling matters little.", "The moments on uranium are the spins alone, without the orbital moment, which opposes the spin and is usually as large or larger. The real moments on uranium, and their order, may be quite different, or they may vanish.", "In our tests on UO₂, CeO₂ and CeF₃, the gap in r²SCAN+U was about 1 to 3 eV too narrow (against the measured gaps in Chen and Kaltsoyannis, J. Phys. Chem. C 126, 11426, 2022; Lukens et al., Chemical Science, 2023; and Itoh et al., Journal of Luminescence, 2009).", "With spin–orbit coupling a gap in r²SCAN+U is usually too narrow, so it needn't be nearer the real one than the gap without."], "caution": "Some of these results are doubtful; see the notes after them.", "structure": {"cell": {"a": 5.215, "c": 10.992}, "sites": [["Li", "2a", 0, 0, 0], ["Li", "2c", 0, 0.5, 0.25], ["Ca", "2b", 0, 0, 0.5], ["U", "2d", 0, 0.5, 0.75], ["F", "8g", 0.1591, 0.2744, 0.9156], ["F", "8g", 0.1645, 0.778, 0.3274]], "relaxed_in": "r²SCAN+U (U = 1 eV on uranium)", "starting_structure": "a calculated one, made by putting other elements into a structure from the Materials Project or the Crystallography Open Database and relaxing it with the learned potential PET-OMat"}, "values": {"magnetic_order": "ferromagnetic", "kind_of_order_is_decided_in_this_method": false, "net_moment_μB_per_formula_unit": 2.0, "magnetisation_T": 0.16, "site_moments_μB": {"U": 1.7}, "with_spin_orbit": {"sizes_of_spin_moments_μB": {"U": 1.59}, "net_spin_moment_μB_per_formula_unit": 1.88}, "without_it_on_the_same_k_points": {"sizes_of_spin_moments_μB": {"U": 1.7}, "net_spin_moment_μB_per_formula_unit": 2.0}}, "ground_state": {"method": "r²SCAN+U", "program": "dft", "energy_above_hull_meV_per_atom": 4}, "notes_on_the_results": {"notes": ["The lowest orders that were compared lie within 1 meV per magnetic atom of each other, so in this method the crystal would order only below about 10 K, if at all, unless other pairs of spins couple more strongly.", "The magnetic order is undecided, since the lowest states are too close to rank with confidence. One of them has opposed spins and no net moment, and the values are for another.", "This is the lowest state found from nine collinear starts. With the full k-points, and relaxed only where that promised a gain, the best other state, in which the share of U–U pairs that are opposed is half at 5.22 Å and 2/3 at 6.61 Å, lies within 0.1 meV per U of it.", "An order of the f orbitals strains the crystal by up to 0.5% and shifts atoms by up to 0.04 Å, which is averaged out in the structure that is given. Before that averaging, U has 8 F at 2.25 to 2.33 Å.", "The electrons with a U may settle in several states, and this is the lowest that a search found in this cell. The orbitals with a U have less symmetry than the starting structure, and the atoms were free to follow. A run that starts from free atoms' orbitals, with high parallel spins, ends instead in another insulating state. That lies 3 meV per atom above the lowest state that a search of the orbitals finds, with both on a starting guess that a learned potential had relaxed and DFT hadn't."]}}